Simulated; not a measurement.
{"series": "Wet etching by water, with 3 further water molecules: A bond across the dimer of a nine-atom cage cut from Si(100) and capped with H", "what_changes": "the centre's groups", "about": "These values are gathered from the members' own records, and the series may have further members that aren't given here. A pair of members is compared in the methods that have both. The methods disagree on it if two put it in opposite orders, each by more than any stated margin, and it's otherwise too close to tell if one is within that margin. Signs are counted likewise. A percentage is null where the mean size is within the margin. Agreement between methods doesn't show that they're right.", "quantities": [{"quantity": "the free-energy barrier at 25 °C, in kJ/mol, as the largest rise from the separate reactants, their complex or an intermediate", "methods_and_checks": ["Each cluster is a free molecule, whose name gives the bond that breaks after a dash, or as atoms 1 and 2 of its SMILES, and one step's rate isn't a film's etch rate. The functionals' values are def2-TZVPD single points by PySCF 2.15.1, in SMD water unless another continuum is named, on B3LYP-D4's structures, which a learned potential proposed, and with B3LYP-D4's vibrations. Any CCSD(T) is Psi4 1.11's DLPNO, with MP2's correction to the basis limit and ωB97M-V's solvation. The separate reactants are the cluster alone, and the etchant with its waters, each at 1 mol/L but for water, which is pure. Every method's barrier is along the path whose top is the lowest found by ωB97M-V, though it may start from a minimum beside that path, and every method's highest free energy is on that same path, which needn't be the lowest by the other methods. These calculations missed their check against measurements. ωB97M-V's barriers are 13 kJ/mol (17%) off on average for molecules in water, and order 49 of 53 clearly different pairs rightly, but its differences are about as far off as the measured ones are large. Against films' etch rates it's 27 kJ/mol (30%) off for Si, Ge and their compounds, and 44 (54%) too low for metals' oxides. It orders only 24 of 35 clear pairs of films rightly, and wrongly makes nitride faster than silica in dilute HF, and Ge slower than Si in H₂O₂."], "members": [{"member": "SiH–Si across the dimer of a nine-atom cage cut from Si(100) and capped with H", "note": "Direct.", "ωB97M-V": 96.8, "PBE0-D3(BJ)": 92.0, "r²SCAN-D4": 91.8, "LC-ωPBE-D3(BJ)": 105.9, "ωB97M-V in C-PCM": 106.7}, {"member": "Si(OH)–Si across the dimer of a nine-atom cage cut from Si(100) and capped with H", "note": "Direct. Its record lists a doubt.", "ωB97M-V": 77.8, "PBE0-D3(BJ)": 71.8, "r²SCAN-D4": 66.6, "LC-ωPBE-D3(BJ)": 85.6, "ωB97M-V in C-PCM": 83.4}, {"member": "SiF–Si across the dimer of a nine-atom cage cut from Si(100) and capped with H", "note": "Associative.", "ωB97M-V": 76.6, "PBE0-D3(BJ)": 72.0, "r²SCAN-D4": 64.9, "LC-ωPBE-D3(BJ)": 82.4, "ωB97M-V in C-PCM": 87.4}], "agreement": {"margin": 4.0, "all methods": {"on_each_member's_sign": {"agree": 3, "disagree": 0}, "on_each_pair's_order": {"agree": 2, "disagree": 0, "too_close_to_tell": 1}}, "PBE0-D3(BJ) against ωB97M-V": {"on_each_member's_sign": {"agree": 3, "disagree": 0}, "on_each_pair's_order": {"agree": 2, "disagree": 0, "too_close_to_tell": 1}, "mean_difference": -5.13, "mean_absolute_difference_as_percent_of_the_mean_size": 6.1, "mean_absolute_difference_in_changes_between_members_as_percent_of_their_mean_size": 6.9}, "r²SCAN-D4 against ωB97M-V": {"on_each_member's_sign": {"agree": 3, "disagree": 0}, "on_each_pair's_order": {"agree": 2, "disagree": 0, "too_close_to_tell": 1}, "mean_difference": -9.3, "mean_absolute_difference_as_percent_of_the_mean_size": 11.1, "mean_absolute_difference_in_changes_between_members_as_percent_of_their_mean_size": 33.2}, "LC-ωPBE-D3(BJ) against ωB97M-V": {"on_each_member's_sign": {"agree": 3, "disagree": 0}, "on_each_pair's_order": {"agree": 2, "disagree": 0, "too_close_to_tell": 1}, "mean_difference": 7.57, "mean_absolute_difference_as_percent_of_the_mean_size": 9.0, "mean_absolute_difference_in_changes_between_members_as_percent_of_their_mean_size": 16.3}, "ωB97M-V in C-PCM against ωB97M-V": {"on_each_member's_sign": {"agree": 3, "disagree": 0}, "on_each_pair's_order": {"agree": 2, "disagree": 0, "too_close_to_tell": 1}, "mean_difference": 8.77, "mean_absolute_difference_as_percent_of_the_mean_size": 10.5, "mean_absolute_difference_in_changes_between_members_as_percent_of_their_mean_size": 25.7}}}, {"quantity": "the path's highest free energy above the separate reactants at 25 °C, in kJ/mol", "methods_and_checks": ["Each cluster is a free molecule, whose name gives the bond that breaks after a dash, or as atoms 1 and 2 of its SMILES, and one step's rate isn't a film's etch rate. The functionals' values are def2-TZVPD single points by PySCF 2.15.1, in SMD water unless another continuum is named, on B3LYP-D4's structures, which a learned potential proposed, and with B3LYP-D4's vibrations. Any CCSD(T) is Psi4 1.11's DLPNO, with MP2's correction to the basis limit and ωB97M-V's solvation. The separate reactants are the cluster alone, and the etchant with its waters, each at 1 mol/L but for water, which is pure. Every method's barrier is along the path whose top is the lowest found by ωB97M-V, though it may start from a minimum beside that path, and every method's highest free energy is on that same path, which needn't be the lowest by the other methods. These calculations missed their check against measurements. ωB97M-V's barriers are 13 kJ/mol (17%) off on average for molecules in water, and order 49 of 53 clearly different pairs rightly, but its differences are about as far off as the measured ones are large. Against films' etch rates it's 27 kJ/mol (30%) off for Si, Ge and their compounds, and 44 (54%) too low for metals' oxides. It orders only 24 of 35 clear pairs of films rightly, and wrongly makes nitride faster than silica in dilute HF, and Ge slower than Si in H₂O₂."], "members": [{"member": "SiH–Si across the dimer of a nine-atom cage cut from Si(100) and capped with H", "ωB97M-V": 96.8, "PBE0-D3(BJ)": 92.0, "r²SCAN-D4": 91.8, "LC-ωPBE-D3(BJ)": 105.9, "ωB97M-V in C-PCM": 106.7}, {"member": "Si(OH)–Si across the dimer of a nine-atom cage cut from Si(100) and capped with H", "ωB97M-V": 77.8, "PBE0-D3(BJ)": 71.8, "r²SCAN-D4": 66.6, "LC-ωPBE-D3(BJ)": 85.6, "ωB97M-V in C-PCM": 83.4}, {"member": "SiF–Si across the dimer of a nine-atom cage cut from Si(100) and capped with H", "ωB97M-V": 76.6, "PBE0-D3(BJ)": 72.0, "r²SCAN-D4": 64.9, "LC-ωPBE-D3(BJ)": 82.4, "ωB97M-V in C-PCM": 87.4}], "agreement": {"margin": 4.0, "all methods": {"on_each_member's_sign": {"agree": 3, "disagree": 0}, "on_each_pair's_order": {"agree": 2, "disagree": 0, "too_close_to_tell": 1}}, "PBE0-D3(BJ) against ωB97M-V": {"on_each_member's_sign": {"agree": 3, "disagree": 0}, "on_each_pair's_order": {"agree": 2, "disagree": 0, "too_close_to_tell": 1}, "mean_difference": -5.13, "mean_absolute_difference_as_percent_of_the_mean_size": 6.1, "mean_absolute_difference_in_changes_between_members_as_percent_of_their_mean_size": 6.9}, "r²SCAN-D4 against ωB97M-V": {"on_each_member's_sign": {"agree": 3, "disagree": 0}, "on_each_pair's_order": {"agree": 2, "disagree": 0, "too_close_to_tell": 1}, "mean_difference": -9.3, "mean_absolute_difference_as_percent_of_the_mean_size": 11.1, "mean_absolute_difference_in_changes_between_members_as_percent_of_their_mean_size": 33.2}, "LC-ωPBE-D3(BJ) against ωB97M-V": {"on_each_member's_sign": {"agree": 3, "disagree": 0}, "on_each_pair's_order": {"agree": 2, "disagree": 0, "too_close_to_tell": 1}, "mean_difference": 7.57, "mean_absolute_difference_as_percent_of_the_mean_size": 9.0, "mean_absolute_difference_in_changes_between_members_as_percent_of_their_mean_size": 16.3}, "ωB97M-V in C-PCM against ωB97M-V": {"on_each_member's_sign": {"agree": 3, "disagree": 0}, "on_each_pair's_order": {"agree": 2, "disagree": 0, "too_close_to_tell": 1}, "mean_difference": 8.77, "mean_absolute_difference_as_percent_of_the_mean_size": 10.5, "mean_absolute_difference_in_changes_between_members_as_percent_of_their_mean_size": 25.7}}}, {"quantity": "the free energy of the whole reaction with the neutral reagent, between separate molecules with no explicit water at 25 °C, in kJ/mol", "methods_and_checks": ["Each cluster is a free molecule, whose name gives the bond that breaks after a dash, or as atoms 1 and 2 of its SMILES, and one step's rate isn't a film's etch rate. The functionals' values are def2-TZVPD single points by PySCF 2.15.1, in SMD water unless another continuum is named, on B3LYP-D4's structures, which a learned potential proposed, and with B3LYP-D4's vibrations. Any CCSD(T) is Psi4 1.11's DLPNO, with MP2's correction to the basis limit and ωB97M-V's solvation. The separate reactants are the cluster alone, and the etchant with its waters, each at 1 mol/L but for water, which is pure.", "Against eight measured equilibria, ωB97M-V's net reactions are 28 kJ/mol (109%) too favourable for the four in which HF replaces a borate's OH, and 6 (47%) off on average for the rest."], "members": [{"member": "SiH–Si across the dimer of a nine-atom cage cut from Si(100) and capped with H", "ωB97M-V": -41.3, "PBE0-D3(BJ)": -25.1, "r²SCAN-D4": -39.0, "LC-ωPBE-D3(BJ)": -30.2, "CCSD(T)": -32.7, "ωB97M-V in C-PCM": -43.9}, {"member": "Si(OH)–Si across the dimer of a nine-atom cage cut from Si(100) and capped with H", "ωB97M-V": -75.3, "PBE0-D3(BJ)": -55.6, "r²SCAN-D4": -71.1, "LC-ωPBE-D3(BJ)": -63.1, "CCSD(T)": -66.1, "ωB97M-V in C-PCM": -78.6}, {"member": "SiF–Si across the dimer of a nine-atom cage cut from Si(100) and capped with H", "ωB97M-V": -76.3, "PBE0-D3(BJ)": -56.8, "r²SCAN-D4": -71.5, "LC-ωPBE-D3(BJ)": -65.5, "CCSD(T)": -67.1, "ωB97M-V in C-PCM": -79.5}], "agreement": {"margin": 4.0, "all methods": {"on_each_member's_sign": {"agree": 3, "disagree": 0}, "on_each_pair's_order": {"agree": 2, "disagree": 0, "too_close_to_tell": 1}}, "PBE0-D3(BJ) against ωB97M-V": {"on_each_member's_sign": {"agree": 3, "disagree": 0}, "on_each_pair's_order": {"agree": 2, "disagree": 0, "too_close_to_tell": 1}, "mean_difference": 18.5, "mean_absolute_difference_as_percent_of_the_mean_size": 28.7, "mean_absolute_difference_in_changes_between_members_as_percent_of_their_mean_size": 10.0}, "r²SCAN-D4 against ωB97M-V": {"on_each_member's_sign": {"agree": 3, "disagree": 0}, "on_each_pair's_order": {"agree": 2, "disagree": 0, "too_close_to_tell": 1}, "mean_difference": 3.77, "mean_absolute_difference_as_percent_of_the_mean_size": 5.9, "mean_absolute_difference_in_changes_between_members_as_percent_of_their_mean_size": 7.1}, "LC-ωPBE-D3(BJ) against ωB97M-V": {"on_each_member's_sign": {"agree": 3, "disagree": 0}, "on_each_pair's_order": {"agree": 2, "disagree": 0, "too_close_to_tell": 1}, "mean_difference": 11.4, "mean_absolute_difference_as_percent_of_the_mean_size": 17.7, "mean_absolute_difference_in_changes_between_members_as_percent_of_their_mean_size": 4.0}, "CCSD(T) against ωB97M-V": {"on_each_member's_sign": {"agree": 3, "disagree": 0}, "on_each_pair's_order": {"agree": 2, "disagree": 0, "too_close_to_tell": 1}, "mean_difference": 9.0, "mean_absolute_difference_as_percent_of_the_mean_size": 14.0, "mean_absolute_difference_in_changes_between_members_as_percent_of_their_mean_size": 1.7}, "ωB97M-V in C-PCM against ωB97M-V": {"on_each_member's_sign": {"agree": 3, "disagree": 0}, "on_each_pair's_order": {"agree": 2, "disagree": 0, "too_close_to_tell": 1}, "mean_difference": -3.03, "mean_absolute_difference_as_percent_of_the_mean_size": 4.7, "mean_absolute_difference_in_changes_between_members_as_percent_of_their_mean_size": 2.0}}}]}